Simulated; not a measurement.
{"property": "formation energy and charge levels of a defect in a 2D semiconductor or insulator", "host": "monolayer MoS₂ (2H) under 2% biaxial compression", "formula": "MoS2", "defect": "a vacancy on a site of S", "symbol": "v_S", "series": ["Atoms on a site of S, in monolayer MoS₂ under 2% biaxial compression, with what is put in changing", "v_S in monolayer MoS₂, with the biaxial strain changing"], "method": "Plane-wave PAW DFT in our DFT code, on a free-standing monolayer that repeats only in its plane, with no symmetry and no vibrations. r²SCAN+rVV10 made 59 rough relaxations in a cell of 48 sites at one k-point, from different sites, remade bonds, random moves and net spins, and from the lowest neutral shapes among 120 relaxations in the learned potential PET-MAD and in another. r²SCAN+rVV10 relaxed the lowest few at each charge in the main cell of 108 sites at Γ, and HSE06, which has no dispersion here, relaxed the lowest few of those, and each charge's shape at the next. r²SCAN+rVV10 also tried HSE06's lowest. rev-vdW-DF2 relaxed only r²SCAN+rVV10's lowest, or failing that HSE06's. Each of these three functionals has its own lattice, which is strained and held. Forces were brought under 0.025 eV/Å. The charges from −2 to +2 were tried. The screened hybrid is a single point on HSE06's structure. It is r²SCAN with a share of exact exchange that follows the sheet's calculated screening, from 6% at short range to 100% at long range. Spin–orbit coupling is only in the values that name it, which are single points with any moment along the normal. Each listed charge's lowest state in the main cell was tested by our DFT code's search for lower electronic states. A charged cell is corrected to a lone defect by our own form of the dielectric-slab correction (after Komsa and others, Phys. Rev. X 4, 031044), with r²SCAN+rVV10's static polarisabilities and the far atoms' potentials.", "lab_check_and_known_error": "This kind missed its lab check for levels, sites and ionisation energies, and passed it for the type of doping. The levels were measured by tunnelling in Mo and W dichalcogenides on substrates, while these sheets are free, and are themselves uncertain by 0.1 to 0.35 eV. With spin–orbit shifts added, HSE06's one-electron levels missed 21 measured depths by 0.30 eV on average (14% of the gap, against a mark of 10%), mostly by being shallower, and ordered 87% of clearly different pairs rightly. Its charge transition levels missed 12 by 0.29 eV (15%), the screened hybrid's by 0.27 (14%), and both ordered only 55% rightly. HSE06 had the measured type of doping in 24 of 26 cases, and the site, shape or spin in 10 of 14, some of them measured on thicker crystals, and two hosts' ionisation energies missed by 3% on average. Before doubtful measurements were set aside those were 25 of 29, 10 of 15 and, for three hosts, 6%. No formation energy was checked against a measurement. In r²SCAN+rVV10, and mostly in Mo and W dichalcogenides, a cell about twice as large moved formation energies and levels by 0.02 eV on average (under 1% of the mean energy or gap), though a shallow carrier's can move by 0.2. In that functional VASP repeated 49 formation energies to 0.02 eV on average (0.7% of their mean size), and 99 levels to under 0.01 eV (0.3% of the gap). In 59 cases from across this kind, a search with three times the starts found an HSE06 state that was over 0.1 eV lower (4% of a typical gap) at 10 of 195 charges, by up to 0.85 eV, though at none in a Mo or W dichalcogenide.", "definitions": "A defect counts as named while its guests stay near their sites and no other atom leaves its own by most of a bond. Other defects of the same atoms, such as swaps, weren't searched in full. Charge transition levels are thermodynamic, between the lowest shapes and spins found at each charge, and include the weakly screened energy of charging a sheet in vacuum. Of the band gaps, only the screened hybrid's and G₀W₀'s have that energy too, so a level just beyond another method's edge (a negative depth) can be inside a free sheet's gap. The screened hybrid's depths can be a few tenths of an eV too large, as its gap is mostly wider than G₀W₀'s and lacks spin–orbit coupling. A substrate or a dielectric would narrow the gap, and make donors and acceptors shallower. A carrier spreads over the cell if its mean weight on the outer half of the atoms is over 60% of that on all. A charge that is only such a carrier isn't counted, and a method that doesn't hold a charge has no value for its levels. A defect that is positive at mid-gap acts as a donor, and one that is negative as an acceptor, while a neutral one may still be a deep trap. There two charges are given where a level lies within 0.1 eV, and a neutral defect's spread carrier counts as given up. The screening length is 2π times the in-plane polarisability. One-electron levels are Kohn–Sham eigenvalues above that method's valence band, aligned by the far atoms with no charge correction. They're among the ten bands on either side of the last filled one, less those that spread over the cell. Without spin or spin–orbit coupling each holds two electrons. HSE06's solid reservoirs have r²SCAN+rVV10's cells, which are scaled to its own minimum unless they hold layers, chains or molecules. In a limit that is rich in one of the host's elements, the monolayer sets the other's, and no further compound is considered. A method in which the monolayer is unstable against its elements has no such limits. Heights count from the bent sheet, and nearest atoms are in Å from the defect's middle, with z along the normal. Moments are Hirshfeld's. A small v is a vacancy.", "notes": ["At the charge +2, HSE06 didn't hold a further hole at the defect.", "In HSE06 the level to the charge -2 lies well inside the conduction band, and isn't listed.", "In the screened hybrid the charge +1 is stable over less than 0.15 eV, which is within the method's error."], "host_values": {"lattice_constants_Å": {"HSE06": [3.087], "r²SCAN+rVV10": [3.109], "rev-vdW-DF2": [3.107]}, "bonds_in_HSE06_Å": {"Mo–S": [2.37]}, "band_gap_eV": {"HSE06": 2.5, "screened hybrid": 3.01, "r²SCAN+rVV10": 2.03, "rev-vdW-DF2": 1.81, "r²SCAN+rVV10 with spin–orbit coupling": 1.92}, "valence_band_from_the_vacuum_eV": {"HSE06": -6.28, "screened hybrid": -6.58, "r²SCAN+rVV10": -6.1, "rev-vdW-DF2": -6.07, "r²SCAN+rVV10 with spin–orbit coupling": -6.03}, "static_screening_length_in_r²SCAN+rVV10_Å": 41.1, "formation_energy_eV_per_formula_unit": {"HSE06": -2.88, "r²SCAN+rVV10": -2.73, "rev-vdW-DF2": -2.64}}, "formation_energy_when_neutral_eV": {"from α-S": {"HSE06": 2.55, "r²SCAN+rVV10": 2.61, "rev-vdW-DF2": 2.5}, "Mo-rich": {"HSE06": 1.11, "r²SCAN+rVV10": 1.24, "rev-vdW-DF2": 1.18}, "S-rich": {"HSE06": 2.55, "r²SCAN+rVV10": 2.61, "rev-vdW-DF2": 2.5}}, "charge_with_the_Fermi_level_at_mid_gap": {"HSE06": "0", "screened hybrid": "0", "r²SCAN+rVV10": "0", "rev-vdW-DF2": "0"}, "charges_stable_within_the_gap": {"HSE06": [0, -1], "screened hybrid": [1, 0, -1]}, "charge_transition_levels": [{"transition": "(+1/0)", "from_the_vacuum_eV": {"HSE06": -6.57, "screened hybrid": -6.56, "r²SCAN+rVV10": -6.5}, "above_the_valence_band_eV": {"HSE06": -0.29, "screened hybrid": 0.01, "r²SCAN+rVV10": -0.39}, "below_the_conduction_band_eV": {"HSE06": 2.79, "screened hybrid": 3.0, "r²SCAN+rVV10": 2.42}}, {"transition": "(0/-1)", "from_the_vacuum_eV": {"HSE06": -4.44, "screened hybrid": -4.43, "r²SCAN+rVV10": -4.44, "rev-vdW-DF2": -4.43, "r²SCAN+rVV10 with spin–orbit coupling": -4.44}, "above_the_valence_band_eV": {"HSE06": 1.85, "screened hybrid": 2.14, "r²SCAN+rVV10": 1.66, "rev-vdW-DF2": 1.64, "r²SCAN+rVV10 with spin–orbit coupling": 1.59}, "below_the_conduction_band_eV": {"HSE06": 0.65, "screened hybrid": 0.87, "r²SCAN+rVV10": 0.37, "rev-vdW-DF2": 0.17, "r²SCAN+rVV10 with spin–orbit coupling": 0.33}}], "agreement_of_the_methods": "HSE06, r²SCAN+rVV10 and rev-vdW-DF2 agree on the sign of the formation energy from the elements, and span 0.11 eV, or 4% of the largest. HSE06, screened hybrid, r²SCAN+rVV10 and rev-vdW-DF2 agree on its charge at mid-gap. From the vacuum, the 3 functionals' (+1/0) levels span 0.07 eV, or 3% of HSE06's gap. From the vacuum, the 4 functionals' (0/-1) levels span 0.01 eV, or 0% of HSE06's gap.", "states": [{"charge": 1, "method": "HSE06", "net_spin_μB": 1, "structure": "A site of S is empty, and around it Mo–Mo is 3.05 Å, against 3.09 Å in the perfect sheet.", "largest_moments_μB": ["Mo 0.20", "Mo 0.20", "Mo 0.20"], "one_electron_levels_in_the_gap_eV": {"HSE06": ["1.45 (×2): up, empty, 68% on Mo, 32% on S", "0.33: down, empty, 69% on Mo, 31% on S", "1.77 (×2): down, empty, 68% on Mo, 32% on S"]}, "charge_correction_eV": 0.78, "nearest_atoms": ["Mo 0.00 -1.76 -0.10", "Mo -1.53 0.88 -0.10", "Mo 1.53 0.88 -0.10", "S -1.51 2.61 1.51", "S 1.51 2.61 1.51", "S 1.50 -2.61 1.51", "S 3.01 0.00 1.51", "S -3.01 0.00 1.51", "S -1.50 -2.61 1.51", "S 0.00 0.00 -1.65"]}, {"charge": 0, "method": "HSE06", "net_spin_μB": 0, "structure": "A site of S is empty, and around it Mo–Mo is 2.97 Å, against 3.09 Å in the perfect sheet.", "one_electron_levels_in_the_gap_eV": {"HSE06": ["1.88 (×2): empty, 68% on Mo, 32% on S"], "r²SCAN+rVV10 with spin–orbit coupling": ["1.30 (×2): empty", "1.36 (×2): empty"]}, "nearest_atoms": ["Mo 0.00 -1.71 -0.14", "Mo 1.48 0.86 -0.14", "Mo -1.48 0.86 -0.14", "S 1.49 2.58 1.48", "S -2.98 0.00 1.48", "S -1.49 -2.58 1.48", "S -1.49 2.58 1.48", "S 1.49 -2.58 1.49", "S 2.98 0.00 1.49", "S 0.00 0.00 -1.74"]}, {"charge": -1, "method": "HSE06", "net_spin_μB": 1, "structure": "A site of S is empty, and around it Mo–Mo is 2.96 (×2) and 3.08 Å, against 3.09 Å in the perfect sheet.", "largest_moments_μB": ["Mo 0.51", "Mo 0.51", "Mo -0.15", "Mo -0.07"], "one_electron_levels_in_the_gap_eV": {"HSE06": ["1.09: up, filled, 69% on Mo, 31% on S", "2.25: up, empty, 69% on Mo, 31% on S", "0.23: down, filled, 70% on Mo, 30% on S", "2.29: down, empty, 68% on Mo, 32% on S", "2.35: down, empty, 62% on Mo, 38% on S"], "r²SCAN+rVV10 with spin–orbit coupling": ["0.17: filled", "1.13: filled", "1.69: empty", "1.74: empty", "1.81: empty"]}, "charge_correction_eV": 0.79, "nearest_atoms": ["Mo 0.00 -1.69 -0.13", "Mo 1.54 0.84 -0.18", "Mo -1.54 0.84 -0.18", "S 1.50 -2.56 1.48", "S -1.50 -2.56 1.48", "S 1.50 2.56 1.46", "S -1.50 2.56 1.46", "S 3.00 -0.01 1.48", "S -3.00 -0.01 1.48", "S 0.00 0.01 -1.76"]}], "run_times": ["r²SCAN+rVV10 single point in our DFT code (48 atoms): 12 s on 4 vCPUs (AMD EPYC).", "r²SCAN+rVV10 rough relaxations of the search, up to eight in turn, in our DFT code, 15 runs (47 atoms): 18 to 987 s each on 4 vCPUs (AMD EPYC, Intel Xeon).", "relaxations with a learned potential, and not DFT (47 atoms): 9 s on one shared H100.", "relaxations with the learned potential PET-MAD, and not DFT (47 atoms): 130 s on 16 vCPUs (AMD EPYC).", "r²SCAN+rVV10 single point in our DFT code, 6 runs (107 to 108 atoms): 22 to 49 s each on 16 vCPUs (AMD EPYC).", "r²SCAN+rVV10 relaxation in our DFT code, 8 runs (107 atoms): 30 to 195 s each on 16 vCPUs (AMD EPYC).", "HSE06 single point in our DFT code (108 atoms): 11 s on one H200.", "HSE06 relaxation in our DFT code, 6 runs (107 atoms): 10 to 41 s each on one H200.", "HSE06 relaxation in our DFT code (107 atoms): 196 s on 16 vCPUs (Intel Xeon).", "HSE06 search for a lower electronic state in our DFT code, 4 runs (107 atoms): 31 to 35 s each on one H200.", "r²SCAN+rVV10 search for a lower electronic state in our DFT code, 5 runs (107 atoms): 153 to 558 s each on 16 vCPUs (AMD EPYC).", "screened hybrid single point in our DFT code (108 atoms): 22 s on one H200.", "screened hybrid single point with a search for a lower electronic state in our DFT code, 4 runs (107 atoms): 33 to 95 s each on one H200.", "rev-vdW-DF2 single point in our DFT code (108 atoms): 20 s on 16 vCPUs (AMD EPYC).", "rev-vdW-DF2 relaxation with a search for a lower electronic state in our DFT code, 4 runs (107 atoms): 58 to 193 s each on 16 vCPUs (AMD EPYC, Intel Xeon).", "r²SCAN+rVV10 spin–orbit single point in our DFT code (108 atoms): 13 s on one H200.", "r²SCAN+rVV10 spin–orbit single point with a search for a lower electronic state in our DFT code, 4 runs (107 atoms): 14 to 30 s each on one H200."]}